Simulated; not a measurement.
{"film": "amorphous In–Ga–Zn oxide (In:Ga:Zn = 2:1:3)", "defect": "an oxygen vacancy", "method": "Plane-wave PAW DFT in VASP 6.6.1, with the potentials In_d, Ga_d_GW, Zn, O and H, at 450 eV, in a periodic amorphous cell of about 72 metal atoms, made self-consistent at the one k-point (¼, ¼, ¼). Each run begins with a rough one in PBEsol, which in a charged cell gives a BRMIX warning, as it starts from neutral atoms. Every run is a single point at a structure that r²SCAN relaxed in our DFT code, in a cell that a learned potential had quenched. A defect's structure is a minimum from a search about one site. It needn't be the lowest there, nor its charge the stable one. The cell has one defect for about 100 O, and a uniform background cancels any charge. Its O are matched to the perfect film's by the least movement, which also names any vacant site, and a distance from the defect is from the nearest of that site and its H. r²SCAN and LAK are meta-GGAs, and HSE06 is a screened hybrid. A quadrupole coupling, as NMR sees it, is C_Q = eQV_zz/h, where V_zz is the largest principal value in size of the electric field gradient at the nucleus, with the atoms at rest and no spin. η is that tensor's asymmetry, from 0 to 1, and near 1 the sign of C_Q means little. Q is 2.85783 for ²H, −25.58 for ¹⁷O, 772 for ¹¹⁵In, 107 for ⁷¹Ga and 122 for ⁶⁷Zn, in mb (Pyykkö, Mol. Phys. 116, 1328, 2018), the last good to 8%. The cores are frozen, so their polarisation is left out. The atoms described are any H, any hydroxyl's O, the nearest metal to any H on metal and, where electrons are trapped, the nearby metal or pair of metals whose spheres gain most s electrons in r²SCAN. Beside an H, those must also match the metals that hold the electrons in our DFT code. If that leaves no O or no metal, the most changed one is added, which is that within 4 Å whose 1s level the defect moves most, up or down. In, Ga and Zn count as bonded to O within 2.65, 2.35 and 2.5 Å, and to H within 2.45, 2.2 and 2.25, and H to O within 1.3.", "film's_making": "The film is modelled by 7 cubic, periodic and stoichiometric cells of 162 atoms, with no surface and no hydrogen of their own. A learned potential cooled each from a melt, at 10 K/ps from 1,900 to 700 K, at no pressure. 3 more of this film's cells were dropped for beginning to crystallise. r²SCAN relaxed the cells to zero pressure, though a cube keeps a shear stress of about 1 GPa, and aged them: it put a vacancy (neutral, and +2) or a proton at each O, or a hydride beside each metal atom, relaxed, undid that and relaxed again, and kept any form that was over 0.04 eV lower with no O–O or metal–metal bond. A wider search can still find lower ones. A sputtered or ALD film isn't made so, and its structure may differ.", "known_errors": "Against PySCF's r²SCAN with all electrons in 11 small molecules, the gradients at In, Ga and Zn were on average 10 to 12% too small with the usual potentials, and 2 to 4% with semicore ones, which free the next s and p shells. With either they were about 4% too small at O, and 3% too large at H. In four cells of amorphous InGaZnO₄, semicore potentials raised In's by 10%, Ga's by 9% and Zn's by 4%. No value here is corrected for that. In five defects' cells with the usual potentials, a cutoff of 600 eV or four k-points moved an element's in r²SCAN by under 1% on average. No larger cell was tried, and no second code has repeated a film.", "lab_check": "Against seven measured couplings of Zn, Ga and O in crystalline oxides and hydroxides, r²SCAN's median miss was 20%, which misses our bar of 15%, LAK's 20% and HSE06's 18%. r²SCAN's were 20 to 26% too small at three Ga, 43% at the one Zn, and up to 17% too large at three O. With semicore potentials, which we tried afterwards, its median miss was 18%. We found none at In or H, or in a film.", "series": "Quadrupole couplings: oxygen vacancies in amorphous In–Ga–Zn oxide (In:Ga:Zn = 2:1:3)", "cell": {"name": "cell 2, site 161", "atoms_with_no_defect": "In24 Ga12 Zn36 O90", "side_Å": 12.63, "film's_density_g/cm³": 6.06}, "charge": "0", "metals_about_the_vacant_site_in_the_perfect_film": "InGa2Zn", "atoms_within_4_Å_of_the_defect_or_described_below,_by_their_numbers_in_this_cell,_xyz_in_Å": "the vacant site: 0.00 0.00 0.00; Ga 34: -0.49 -1.40 -0.44; In 18: 0.66 -0.14 1.82; Zn 53: -1.62 1.20 0.09; Ga 25: 2.26 0.05 -0.90; O 123: 1.10 -0.28 -2.28; O 107: -1.21 0.99 2.14; O 117: 2.51 -0.56 0.77; O 160: -0.99 2.03 -1.65; O 115: -1.66 -1.20 -1.96; O 86: 2.19 1.94 -0.74; O 147: -1.76 -2.39 0.68; O 142: 0.62 -2.77 -1.11; In 21: -0.91 0.51 -3.05; O 143: -3.38 0.13 -0.01; O 104: 0.73 -2.13 2.54; O 148: 1.85 1.39 2.68; In 16: 0.64 3.29 -1.21; O 131: 0.29 3.54 0.81; Zn 59: 1.22 -2.12 -2.92; In 2: -3.29 -1.17 1.64; O 150: -2.71 2.77 0.51; Zn 56: -0.94 -2.92 2.43; In 12: 2.27 2.90 1.35", "about_this_form": ["In r²SCAN this form's highest filled level lies 0.3 to 0.7 eV under the conduction edge. "], "nuclei": [{"nucleus": "¹⁷O of atom 117", "is": "the most changed O within 4 Å", "neighbours_(and_how_many_O_each_metal_has)": "Ga at 1.79 Å (4 O), In at 2.13 Å (5 O), In at 2.17 Å (4 O)", "from_the_defect_Å": 2.68, "in_the_perfect_film": "Ga at 1.82 Å (5 O), In at 2.09 Å (5 O), In at 2.17 Å (5 O)", "moved_from_there_Å": 0.2, "in_the_perfect_film_in_r²SCAN": {"C_Q_MHz": 4.69, "η": 0.71}, "C_Q_MHz": {"r²SCAN": 5.07, "LAK": 4.69, "HSE06": 5.27}, "η": {"r²SCAN": 0.63, "LAK": 0.67, "HSE06": 0.64}}, {"nucleus": "⁷¹Ga of atom 34", "is": "a metal with a share of the trapped electrons", "neighbours": "O at 1.89, 1.93 and 1.96 Å; nearest metal In at 2.83 Å", "from_the_defect_Å": 1.55, "in_the_perfect_film": "O at 1.83, 1.84, 1.86 and 1.87 Å; nearest metal Zn at 2.84 Å", "moved_from_there_Å": 0.3, "s_electrons_gained_in_r²SCAN": 0.1, "in_the_perfect_film_in_r²SCAN": {"C_Q_MHz": -8.4, "η": 0.75}, "C_Q_MHz": {"r²SCAN": -17.6, "LAK": -19.7, "HSE06": -18.8}, "η": {"r²SCAN": 0.48, "LAK": 0.45, "HSE06": 0.46}}, {"nucleus": "¹¹⁵In of atom 18", "is": "a metal with a share of the trapped electrons", "neighbours": "O at 2.12, 2.12, 2.17 and 2.21 Å; nearest metal Ga at 2.83 Å", "from_the_defect_Å": 1.94, "in_the_perfect_film": "O at 2.09, 2.10, 2.17, 2.18 and 2.18 Å; nearest metal Zn at 3.14 Å", "moved_from_there_Å": 0.28, "s_electrons_gained_in_r²SCAN": 0.05, "in_the_perfect_film_in_r²SCAN": {"C_Q_MHz": 212, "η": 0.53}, "C_Q_MHz": {"r²SCAN": 197, "LAK": 187, "HSE06": 198}, "η": {"r²SCAN": 0.4, "LAK": 0.41, "HSE06": 0.39}}], "other_atoms_within_4_Å": {"columns": "the atom (and its neighbours), its distance from the defect in Å, C_Q in MHz in the perfect film in r²SCAN, the same here in r²SCAN, LAK and HSE06, and η here in r²SCAN", "rows": ["Zn 53 (4 O, was 5 O) 2.02 -25.3 13.1 13.6 13.7 0.25", "Ga 25 (4 O, was 5 O) 2.43 -30.3 -25.8 -26.0 -27.1 0.32", "O 123 (InGaZn) 2.55 4.41 4.34 4.16 4.55 0.97", "O 107 (In2Zn2) 2.65 3.04 3.37 3.12 3.48 0.51", "O 160 (In2Zn, was In3Zn) 2.79 -3.48 3.30 3.06 3.44 0.77", "O 115 (InGaZn2) 2.83 2.19 1.98 1.86 2.09 0.45", "O 86 (In2GaZn) 3.02 2.49 2.75 2.59 2.92 0.72", "O 147 (InGaZn2) 3.04 -2.57 -1.44 -1.39 -1.60 0.82", "O 142 (InGaZn) 3.05 4.39 -4.66 -4.34 -4.90 0.99", "In 21 (5 O) 3.22 -202 -274 -272 -289 0.68", "O 143 (In2Zn2) 3.39 -2.15 -1.85 -1.84 -1.93 0.04", "O 104 (InZn2) 3.39 5.56 5.30 4.96 5.51 0.36", "O 148 (In2Zn) 3.54 -4.41 -4.30 -4.18 -4.50 0.85", "In 16 (5 O) 3.57 179 192 190 205 0.42", "O 131 (In3Zn) 3.64 2.79 2.93 2.74 3.10 0.34", "Zn 59 (4 O) 3.81 15.8 -14.2 -14.4 -14.7 0.90", "In 2 (5 O) 3.86 239 236 234 248 0.57", "O 150 (InZn3) 3.91 -2.95 3.09 2.99 3.23 0.97", "Zn 56 (4 O) 3.91 -31.9 -29.5 -29.7 -31.1 0.83", "In 12 (5 O) 3.92 279 297 294 315 0.69"]}, "run_times": ["r²SCAN ground state, with core levels and field gradients, in VASP, 2 runs (161 to 162 atoms): 601 to 1,687 s each on 16 vCPUs (AMD EPYC, Intel Xeon).", "LAK ground state, with core levels and field gradients, in VASP (161 atoms): 694 s on 16 vCPUs (AMD EPYC).", "HSE06 ground state, with core levels and field gradients, in VASP (161 atoms): 2,072 s on 16 vCPUs (AMD EPYC)."]}